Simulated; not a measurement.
{"formula": "HgSe", "space_group": "F-43m", "property": "the optical frequencies, with the atoms that move in each", "method": {"name": "lattice dynamics at Γ, starting from the crystal as relaxed in B3LYP", "program": "our DFT code", "run_in": "B3LYP", "as_run": ["Our DFT code calculated the vibrations at Γ from displacements in B3LYP, for the relaxed crystal. No second code here has checked a metal's vibrations in a hybrid."], "in_general": "The harmonic frequencies at the zone centre of the primitive cell are calculated in the ground state's own method and magnetic order, for a metal or an insulator. They leave out the longitudinal shift, anharmonicity and the rest of the zone, so they can't show that a crystal is stable. Against 15 or more crystals' measurements, r²SCAN's and HSE06's highest frequency was typically 2 or 3% off, more if soft. Our DFT code gives the force constants, or VASP the forces on displaced atoms, from which our own scripts take them. The scripts impose the crystal's symmetry and the acoustic sum rule, and find the modes."}, "notes": ["Our DFT code calculated the vibrations at Γ from displacements in B3LYP, for the relaxed crystal. No second code here has checked a metal's vibrations in a hybrid."], "structure": {"cell": {"a": 6.304}, "sites": [["Hg", "4a", 0, 0, 0], ["Se", "4c", 0.25, 0.25, 0.25]], "relaxed_in": "B3LYP", "starting_structure": "a measured one from the Crystallography Open Database"}, "values": {"lowest_optical_vibration_at_Γ_in_cm⁻¹": 105, "highest_vibration_at_Γ_without_the_longitudinal_shift_in_cm⁻¹": 105}, "notes_on_the_results": {"notes": ["Optical vibrations at Γ in cm⁻¹: 105 (×3). Its kinetic energy is 72% Se and 28% Hg.", "Each element's frequency in cm⁻¹, if one of its atoms moved in every primitive cell, all in step, with the other atoms held, as a root mean square over sites and directions: Hg 56 and Se 89. The root mean square of all the frequencies at Γ, with the three acoustic ones as zero, is 75 cm⁻¹."]}, "run_times": {"this_calculation": ["Our DFT code, B3LYP finite-difference Γ-point phonons with their ground state (2 atoms, 15×15×15 k-mesh): 10 min on 32 vCPUs (Intel Xeon).", "Our DFT code, r²SCAN single point with band energies, 3 runs (2 atoms, 9×9×9 k-mesh): from 2 s (bands at 2 k-points) to 10 s (bands at 376 k-points) on 4 vCPUs (Intel Xeon), summing to 16 s.", "Together these used 5.4 vCPU-hours."]}}